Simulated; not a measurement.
{"what": "The passage of one K atom through monolayer 1T-HfS₂ with two S vacancies, one in each face and as close as they can be.", "series": ["Metals through monolayer 1T-HfS₂ with two S vacancies, one in each face and as close as they can be (the metal changes)", "K through openings in monolayer 1T-HfS₂ (the opening changes)", "K through sheets with two chalcogen vacancies, one in each face and as close as they can be (the sheet changes)"], "method": "Plane-wave PAW DFT in our DFT code, with a smooth cutoff about 330 eV, Gaussian smearing of 0.01 eV, a dipole correction and a search for lower electronic states at each minimum and top. Structures, and every value that names no other method, are from r²SCAN+rVV10 on Γ alone, at its own lattice constant. The values of HSE06+rVV10, rev-vdW-DF2, RPBE are single points at those structures, and not their own minima or saddles. HSE06's rVV10 has our DFT code's own fitted damping. RPBE has no dispersion. Each value under energies includes the change that r²SCAN+rVV10 gave on a Γ-centred 3×3 k-mesh. The periodic cell is neutral, with one guest, and the sheet free-standing, with no substrate, metal film or field. Energies are static, with no zero-point or thermal terms, and with collinear spin and no spin–orbit coupling.", "search": "The learned potential PET-MAD-S 1.6 proposed the structures: it dropped the atom on up to ten spots of each face (or of one, where they're alike) and put it at 16 random places in the sheet, all within 3.4 Å of the defect's middle, and relaxed 6 ways through, of which 2 had their minima relaxed in DFT. The minima and tops given here were then relaxed in r²SCAN+rVV10, with every atom free and the cell fixed, the tops by a climbing elastic band. The atom was also dropped into the widest channel in r²SCAN+rVV10 itself. The path is the lowest over all those hops, which may be joined through copies by symmetry. Hops that looked far lower than the highest weren't climbed. No path was tried on which the atom stays behind in place of one of the sheet's, so a lower route may exist. The landings and the path were chosen on the coarser k-mesh. In choosing the deepest minimum, one more within 0.15 eV of the lowest was also compared on the finer one.", "lab_check": "The barriers are unchecked, as we found no measured one for a metal's passage through a known opening. Against related measurements, mostly on supported sheets or bulk crystals, r²SCAN+rVV10 missed two of our marks. Taking a top under the free atom's energy plus 0.3 eV as passable, it gave 4 of 5 reported outcomes (3 of them inferred with DFT's help), but not the only one that was blocked, Au at bilayer silica. For K on graphene it gave a binding 46% (0.46 eV) stronger, and a height just over 7% lower, than those on graphite, against marks of 25% and 7%. It met our marks on 6 bond lengths in graphene's holes (1.2% off on average; 4 are EXAFS fits of N-doped carbon powders) and on adatoms' sites and magnetism (5 of 6 right, but not Co's site).", "known_errors": "The search can miss a lower path or minimum. A second one, with other random starts and twice the effort, moved 5 of 58 random cases' barriers by over 0.1 eV: one down by 0.4 eV (53%), and four up by 8 to 14%. Another learned potential led DFT to a barrier over 0.1 eV lower in 2 of 27 (by 4 to 5%), and to such a deeper minimum in 1 of 28 (by 7% of its binding). Cells about twice as large moved 10 barriers by 0.05 eV on average (1.5% of their mean, but 45% of the smallest), and their binding energies by up to 7%, though the cases that depend most on the k-mesh weren't among them. In 4 cases VASP, on the same structures, differed by up to 0.02 eV in the barrier (at most 8%) and up to 0.13 eV in the binding energy (29% of that one).", "definitions": "A minimum counts if the guest has pulled none of the sheet's atoms from its place and lies within 4.2 Å of the defect's axis, or else only where no other was found. A landing is the lowest such one that an atom dropped from that side relaxed into, which can lie within the sheet, or at which the proposed paths stopped at over 1.9 Å from the middle on that side, if the way from there has the same top. A barrier is the path's top over that landing, so it leaves out the energy to get away again afterwards. The binding energy is the free atom's and the empty sheet's, less that of the deepest minimum that counts, which needn't lie on the path. A height is over the sheet's middle plane, as that lies about the atom. The solid metal is bcc K.", "empty_sheet": {"cell": "Hf16S30", "unstrained_lattice_constant_A": 3.633, "faces_are_alike": true, "widest_straight_channel_radius_to_the_nuclei_A": 2.2, "cell_moment_muB": {"r²SCAN+rVV10": 2.0, "HSE06+rVV10": 2.0, "rev-vdW-DF2": 2.0, "RPBE": 2.0}, "about_the_moments": "On the finer k-mesh r²SCAN+rVV10 gives the cell 1.78 μB, so these moments, and the splitting of any levels, come partly from the coarser one.", "highest_filled_and_lowest_empty_level_from_the_upper_vacuum_eV": {"r²SCAN+rVV10": [-5.05, -4.95], "HSE06+rVV10": [-5.07, -4.81]}, "about": "This is the lowest form that was found from starts near the plain cut. One whose atoms have hopped to other sites could be lower.", "largest_move_as_the_opening_relaxed_A": 0.38}, "free_atom_moment_muB": {"r²SCAN+rVV10": 1.0, "HSE06+rVV10": 1.0, "rev-vdW-DF2": 1.0, "RPBE": 1.0}, "energies": {"barrier_from_above_eV": {"r²SCAN+rVV10": 2.98, "HSE06+rVV10": 2.99, "rev-vdW-DF2": 2.68, "RPBE": 2.86}, "binding_energy_eV": {"r²SCAN+rVV10": 2.58, "HSE06+rVV10": 2.55, "rev-vdW-DF2": 2.38, "RPBE": 2.09}, "top_over_the_free_atom_eV": {"r²SCAN+rVV10": 0.4, "HSE06+rVV10": 0.44, "rev-vdW-DF2": 0.31, "RPBE": 0.77}, "deepest_minimum_over_the_solid_metal_eV": {"r²SCAN+rVV10": -1.66}, "top_over_the_solid_metal_eV": {"r²SCAN+rVV10": 1.32}, "deepest_minimum_over_an_adatom_on_the_perfect_sheet_eV": {"r²SCAN+rVV10": 0.22, "HSE06+rVV10": 0.12, "rev-vdW-DF2": 0.28, "RPBE": 0.24}, "top_over_an_adatom_on_the_perfect_sheet_eV": {"r²SCAN+rVV10": 3.2, "HSE06+rVV10": 3.1, "rev-vdW-DF2": 2.96, "RPBE": 3.1}}, "agreement": {"barrier_from_above": "The 4 functionals span 0.31 eV (10% of r²SCAN+rVV10's value), and agree on the sign.", "binding_energy": "The 4 functionals span 0.49 eV (19% of r²SCAN+rVV10's value), and agree on the sign.", "top_over_the_free_atom": "The 4 functionals span 0.46 eV (115% of r²SCAN+rVV10's value), and agree on the sign."}, "rates": {"about": "log₁₀ of the passages a second of an atom at the upper landing, by Arrhenius's law with an assumed, and not calculated, attempt frequency of 10¹³ per second. It leaves out getting away on the far side, and the atom's leaving by easier ways.", "at_100_C": {"r²SCAN+rVV10": -27.2, "HSE06+rVV10": -27.4, "rev-vdW-DF2": -23.2, "RPBE": -25.6, "spread_in_decades": 4.2}, "at_400_C": {"r²SCAN+rVV10": -9.3, "HSE06+rVV10": -9.4, "rev-vdW-DF2": -7.1, "RPBE": -8.4, "spread_in_decades": 2.3}}, "landing_from_above": {"height_A": 3.34, "nearest_neighbours_A": {"S": [3.24, 3.25], "Hf": [3.76]}, "guest_hirshfeld_moment_muB": 0.04, "guest_bader_charge_e": 0.88, "largest_move_of_a_sheet_atom_A": 0.2, "cell_moment_muB": {"r²SCAN+rVV10": 1.0, "HSE06+rVV10": 1.0, "rev-vdW-DF2": 1.0, "RPBE": 1.0}, "highest_filled_and_lowest_empty_level_from_the_upper_vacuum_eV": {"r²SCAN+rVV10": [-4.04, -3.92], "HSE06+rVV10": [-4.08, -3.79]}}, "top_of_the_path": {"height_A": 0.8, "nearest_neighbours_A": {"S": [3.0, 3.02, 3.03, 3.17], "Hf": [3.56, 3.57, 3.61, 3.91, 3.93]}, "guest_hirshfeld_moment_muB": 0.01, "guest_bader_charge_e": 0.8, "sheet_bonds_opened": ["Hf–S from 2.39 to 3.82 Å", "Hf–S from 2.46 to 5.44 Å"], "sheet_bonds_made": ["Hf–S from 4.19 to 2.37 Å"], "largest_move_of_a_sheet_atom_A": 3.14, "cell_moment_muB": {"r²SCAN+rVV10": 1.0, "HSE06+rVV10": 1.0, "rev-vdW-DF2": 1.0, "RPBE": 1.0}, "highest_filled_and_lowest_empty_level_from_the_upper_vacuum_eV": {"r²SCAN+rVV10": [-4.28, -4.16], "HSE06+rVV10": [-4.34, -3.93]}, "energy_of_bending_the_sheet_alone_eV": 2.78}, "path": {"about": "From above to below, in r²SCAN+rVV10, without the finer mesh. Energies count from the landing from above, and the images' include the smearing's entropy.", "steps": [{"minimum_eV": 0.0, "height_A": 3.34, "nearest_neighbours_A": {"S": [3.24, 3.25], "Hf": [3.76]}}, {"hop": "climbed", "top_eV": 3.02, "images_height_A": [3.34, 3.39, 2.15, 0.8, -1.24, -3.66, -3.17, -3.25, -3.34], "images_eV": [0.0, 1.95, 2.47, 3.02, 2.57, 2.21, 1.85, 0.22, 0.0], "images_cell_moment_muB": [1.0, 1.0, 1.0, 1.0, 1.0, 1.0, 1.0, 1.0, 1.0]}, {"minimum_eV": 0.0, "height_A": -3.34, "nearest_neighbours_A": {"S": [3.24, 3.25], "Hf": [3.76]}}], "crosses_this_far_from_the_axis_A": 1.0, "higher_paths_tops_eV": [3.81]}, "structures": {"about": "Cartesian positions in Å, from r²SCAN+rVV10, of the guest and of 24 of the sheet's atoms about its way.", "cell": [[14.533, 0.0, 0.0], [-7.267, 12.586, 0.0], [0.0, 0.0, 17.0]], "empty": ["Hf -1.06 1.83 0.00", "S -0.89 3.70 1.48", "S -2.76 2.62 -1.48", "Hf 2.77 -4.80 0.00", "Hf 1.06 -1.83 0.00", "S 2.75 -2.62 1.48", "S 0.89 -3.70 -1.48", "Hf 2.98 1.72 -0.24", "S 4.49 0.56 1.36", "S 2.60 -0.50 -1.38", "Hf 0.92 4.74 -0.04", "S 2.73 3.61 1.36", "S 0.87 2.50 -1.38", "Hf 4.57 -1.57 -0.05", "S 4.53 -3.67 -1.47", "S 4.68 2.70 -1.57", "Hf -4.57 1.57 0.05", "S -2.60 0.50 1.38", "S -4.49 -0.56 -1.36", "Hf -0.92 -4.74 0.05", "S 0.92 -5.75 1.47", "Hf -2.97 -1.72 0.24", "S -0.87 -2.50 1.38", "S -2.73 -3.61 -1.36"], "landing_from_above": ["K 1.82 1.03 3.19", "Hf -0.94 1.75 -0.04", "S -0.83 3.63 1.47", "S -2.74 2.61 -1.43", "Hf 2.75 -4.78 0.03", "Hf 1.05 -1.69 -0.05", "S 2.73 -2.53 1.47", "S 0.89 -3.68 -1.43", "Hf 2.85 1.64 -0.38", "S 4.42 0.56 1.32", "S 2.68 -0.56 -1.54", "Hf 0.92 4.76 -0.08", "S 2.69 3.55 1.32", "S 0.85 2.60 -1.54", "Hf 4.58 -1.59 -0.08", "S 4.51 -3.70 -1.46", "S 4.66 2.69 -1.57", "Hf -4.54 1.58 0.07", "S -2.56 0.50 1.38", "S -4.49 -0.55 -1.34", "Hf -0.91 -4.72 0.07", "S 0.92 -5.74 1.52", "Hf -2.97 -1.71 0.26", "S -0.85 -2.47 1.38", "S -2.72 -3.61 -1.34"], "top_of_the_path": ["K 0.75 -0.60 0.75", "Hf -1.15 2.18 -0.41", "S -0.97 3.80 1.28", "S -2.93 2.88 -1.76", "Hf 2.59 -4.55 -0.01", "Hf 0.99 -3.77 2.47", "S 2.88 -2.55 1.67", "S 0.80 -3.61 -1.34", "Hf 3.08 1.75 -0.54", "S 4.48 0.69 1.26", "S 2.75 -0.46 -1.48", "Hf 0.94 4.83 -0.14", "S 2.71 3.55 1.19", "S 0.92 2.54 -1.59", "Hf 4.49 -1.50 -0.08", "S 4.49 -3.61 -1.46", "S 4.83 2.78 -1.71", "Hf -4.56 1.61 -0.15", "S -2.22 0.50 0.94", "S -4.42 -0.64 -1.34", "Hf -0.85 -4.65 0.10", "S 0.93 -5.95 1.55", "Hf -2.93 -1.86 0.32", "S -1.09 -2.73 1.85", "S -2.74 -3.63 -1.31"]}, "run_times": ["relaxation with r²SCAN+rVV10 in our DFT code (3 atoms): 8 s on 8 vCPUs (AMD EPYC).", "starting structures, relaxed by the learned potential PET-MAD-S 1.6 (46 atoms): 45 s on 4 vCPUs (AMD EPYC).", "r²SCAN+rVV10 relaxations in our DFT code, with searches for lower electronic states, 22 runs (46 to 47 atoms): 155 to 1,013 s each on 16 vCPUs (AMD EPYC, Intel Xeon).", "a search for resting places and paths, by the learned potential PET-MAD-S 1.6 (47 atoms): 347 s on 8 vCPUs (AMD EPYC).", "r²SCAN+rVV10 climbing elastic band in our DFT code, with a search for lower electronic states at its top, 2 runs (47 atoms): 567 to 1,421 s each on 16 vCPUs (Intel Xeon).", "single points in our DFT code, with searches for lower electronic states, by r²SCAN+rVV10, rev-vdW-DF2, RPBE, 5 runs (1 to 47 atoms): 65 to 1,293 s each on 16 vCPUs (AMD EPYC, AMD EPYC 9755, Intel Xeon).", "HSE06+rVV10 single point in our DFT code, started from r²SCAN+rVV10's, with searches for lower electronic states, 2 runs (47 atoms): 33 to 60 s each on one H100.", "single points in our DFT code, with searches for lower electronic states, by r²SCAN+rVV10 (46 atoms): 230 s on 16 vCPUs (Intel Xeon).", "HSE06+rVV10 single point in our DFT code, started from r²SCAN+rVV10's, with searches for lower electronic states, 2 runs (1 to 46 atoms): 12 to 52 s each on one H200.", "r²SCAN+rVV10 relaxation of the solid metal in our DFT code (1 atoms): 13 s on 8 vCPUs (AMD EPYC)."]}